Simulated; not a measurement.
{"formula": "CaLaCuGaO5", "space_group": "Cm", "property": "refractive index and optical absorption", "method": {"name": "r²SCAN by independent particles, moved to HSE06's gap, without excitons, local fields, phonons or spin–orbit coupling", "program": "dft", "known_error": "We have no test on magnets, and in our tests on 54 other crystals with direct gaps over 1.2 eV, it missed the refractive index measured below the gap by 3% on average."}, "notes": ["The onsets share the error of HSE06's gap. In our tests on nine magnetic oxides of copper, HSE06's gap was always wider than the measured one, by 1.4 eV on average.", "Coordinates of k are in the reciprocal axes of the conventional cell.", "The remaining notes are on the crystal's structure and ground state.", "r²SCAN can choose the wrong magnetic order, or give one to a crystal that really has none."], "caution": "Some of these results are doubtful; see the notes after them.", "structure": {"cell": {"a": 7.627, "b": 16.072, "c": 5.289, "beta": 133.7}, "sites": [["Ca", "4b", 0, 0.1413, 0], ["La", "4b", 0.0449, 0.3537, 0.0379], ["Cu", "4b", 0.0254, 0.2492, 0.5169], ["Ga", "2a", 0.0867, 0, 0.6145], ["Ga", "2a", 0.4596, 0, 0.4814], ["O", "2a", 0.1454, 0, 0.0259], ["O", "2a", 0.4052, 0, 0.7862], ["O", "4b", 0.0979, 0.4003, 0.5488], ["O", "4b", 0.2706, 0.241, 0.0155], ["O", "4b", 0.2765, 0.2416, 0.5179], ["O", "4b", 0.4607, 0.4001, 0.4014]], "relaxed_in": "r²SCAN", "starting_structure": "a calculated one from the Alexandria database"}, "values": {"refractive_index_at_long_wavelengths": 2.02, "electronic_permittivity": 4.06, "refractive_index_at_589_nm": 2.09, "refractive_index_at_589_nm_by_polarisation": {"along b": 1.91, "along c": 2.16, "perpendicular to the bc plane": 2.19}, "birefringence_at_long_wavelengths": 0.212, "birefringence_at_589_nm": 0.284, "abbe_number": 16, "onset_of_direct_absorption_at_1_per_μm_eV": 3.65, "onset_above_band_gap_eV": 0.53, "onset_of_direct_absorption_at_10_per_μm_eV": 3.74, "direct_absorption_at_589_nm_per_μm": 0, "efficiency_of_an_ideal_solar_cell_0.5_μm_thick_by_direct_absorption_percent": 0.6}, "ground_state": {"method": "r²SCAN", "program": "dft", "energy_above_hull_meV_per_atom": 42, "magnetic_order": "antiferromagnetic"}, "notes_on_the_results": {"notes": ["Every transition is moved up by 2.54 eV, which makes the least direct gap 3.65 eV, as in HSE06. The band gap in HSE06 is 3.13 eV, and without phonons nothing is absorbed between the two.", "The transition across r²SCAN's least direct gap, at the zone-boundary point k = (1, 0, −0.5), is forbidden or nearly so: its Kane energy 2|p|²/m is under 0.01 eV. No transition at that point up to 3.0 eV higher has a mean Kane energy of 1 eV. But absorption is strong just above that gap, so the transition across the least direct gap doesn't describe the edge.", "Up to 11 eV, the mean ε₂, smoothed by 0.1 eV, has peaks of 6.2 at 4.0 eV and 2.3 at 4.8 eV.", "Sunlight (AM1.5G) offers 1.3 mA/cm² above the band gap of 3.13 eV, of which a film 500 nm thick on a mirror, with no reflection at its front, absorbs 0.2 by direct transitions. With only the radiative loss of a perfect absorber with that gap, a film's efficiency would be 0.6%. With so indirect a gap a real film also absorbs with a phonon's help, as silicon does, and could be far more efficient. That is as uncertain as the absorption near the edge.", "The shift exceeds the gap that it corrects, so the strength of the absorption near the edge is uncertain. Where that absorption is strong, the index is uncertain too, even at long wavelengths. In a magnet one shift for all transitions is crude, and those within an ion's own shell, which colour many such crystals, are missing. r²SCAN misplaces the f levels of La, so the transitions from or to them are unreliable.", "The remaining notes are on the crystal's structure and ground state.", "Without a U, the gap in r²SCAN of a compound with moments on an open d shell can be several times too narrow."]}, "run_times": {"this_property": ["HSE06 single point with band energies (18 atoms, 32 k-points, bands at 4 k-points, spin-polarised): 60 s on 16 vCPUs (AMD EPYC).", "r²SCAN single point with independent-particle optics (18 atoms, 189 k-points, 169 bands, k·p interpolation between the k-points, spin-polarised): 2.9 min on 16 vCPUs (AMD EPYC).", "r²SCAN single point with independent-particle optics (18 atoms, 189 k-points, 1 k-point for the optics, 58 empty bands, spin-polarised): 1.9 min on 16 vCPUs (AMD EPYC).", "Together these used 93 vCPU-minutes."]}}